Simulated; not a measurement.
{"formula": "RuIrPd", "space_group": "P3m1", "property": "electric field gradients and quadrupole couplings", "method": {"name": "r²SCAN", "program": "our DFT code", "known_error": "These runs use's own PAW data, which differ from the ground state's."}, "notes": ["The gradients are for atoms at rest. Vzz is the tensor's principal value of largest size. A coupling is the size of eQVzz/h, for the isotope's tabulated quadrupole moment Q (Stone, IAEA, INDC(NDS)-0833, 2021). A site's number counts its element's sites in the structure's order.", "Spin–orbit coupling is left out, which can move the gradients at and beside Ir. In our tests it moved some heavy elements' by next to nothing, and Bi's in Bi₂Se₃ by over half."], "values": {"sites": {"Ru1": {"Vzz_1e21_V_per_m2": -0.72, "asymmetry": 0.0, "isotope": "101Ru", "quadrupole_coupling_size_MHz": 8.01, "highest_NQR_line_MHz": 2.4}, "Ru2": {"Vzz_1e21_V_per_m2": -2.79, "asymmetry": 0.0, "isotope": "101Ru", "quadrupole_coupling_size_MHz": 31.0, "highest_NQR_line_MHz": 9.3}, "Ir1": {"Vzz_1e21_V_per_m2": 7.88, "asymmetry": 0.0, "Vzz_axis": "along c", "isotope": "191Ir", "quadrupole_coupling_size_MHz": 155, "highest_NQR_line_MHz": 77.7}, "Ir2": {"Vzz_1e21_V_per_m2": 3.69, "asymmetry": 0.0, "Vzz_axis": "along c", "isotope": "191Ir", "quadrupole_coupling_size_MHz": 72.8, "highest_NQR_line_MHz": 36.4}, "Pd1": {"Vzz_1e21_V_per_m2": 0.28, "asymmetry": 0.0, "isotope": "105Pd", "quadrupole_coupling_size_MHz": 4.52, "highest_NQR_line_MHz": 1.36}, "Pd2": {"Vzz_1e21_V_per_m2": 1.37, "asymmetry": 0.0, "isotope": "105Pd", "quadrupole_coupling_size_MHz": 21.9, "highest_NQR_line_MHz": 6.57}}}, "structure": {"cell": {"a": 2.715, "c": 13.328}, "sites": [["Ru", "1a", 0, 0, 0], ["Ru", "1b", "1/3", "2/3", 0.16], ["Ir", "1a", 0, 0, 0.319], ["Ir", "1c", "2/3", "1/3", 0.838], ["Pd", "1b", "1/3", "2/3", 0.6653], ["Pd", "1c", "2/3", "1/3", 0.4906]], "relaxed_in": "r²SCAN", "starting_structure": "a calculated one from the Alexandria database"}, "ground_state": {"method": "r²SCAN", "program": "our DFT code", "energy_above_hull_meV_per_atom": 51, "magnetic_order": "none"}, "notes_on_the_results": {"notes": ["By Löwdin's projections in our DFT code, Ir1's d orbitals hold 7.84 electrons, and dxy + dx²−y² − (dxz + dyz)/2 − dz² is +0.01, with z along the axis of Vzz; Ir2's d orbitals hold 7.86 electrons, and dxy + dx²−y² − (dxz + dyz)/2 − dz² is −0.09, with z along the axis of Vzz. These counts move charge from anions to cations, so they compare only between sites with like neighbours, and to about 0.03 electron. A positive imbalance makes Vzz more positive, but uneven p orbitals, which aren't counted, often outweigh it.", "The gradient at Pd1 and Pd2 is what is left of large parts that cancel. In our repeats of gradients over 0.3 × 10²¹ V/m² that passed our other checks, our DFT code's and VASP's sizes differed by over a quarter at 3 of 36 sites of Pd.", "The gradient at Ir1 and Ir2 is less sure than the known error says.", "At Ru1, Ru2, Pd1 and Pd2, a coarser mesh of k-points may change the gradient by up to a quarter, or by 0.04 × 10²¹ V/m² where it is small."]}, "run_times": {"this_property": ["Our DFT code, r²SCAN single point with electric field gradients (6 atoms, 4,500 k-points): 53 s on 4 vCPUs (Intel Xeon).", "Our DFT code, r²SCAN single point with electric field gradients on a coarser k-mesh as a check (6 atoms, 2,304 k-points): 61 s on 4 vCPUs (Intel Xeon).", "Our DFT code, r²SCAN single point (6 atoms, 972 k-points): 21 s on 4 vCPUs (AMD EPYC).", "Together these used 9.0 vCPU-minutes."]}}